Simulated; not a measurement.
{"formula": "AlCrAsO6", "space_group": "P-31c", "property": "magnetocrystalline anisotropy and orbital moments", "method": {"name": "r²SCAN with spin–orbit coupling, by second variation with a local stand-in for r²SCAN's exchange–correlation kernel in the spins' response", "program": "dft", "known_error": "On 20 ferromagnetic metals in our tests, given their measured structures and orders, it had the measured easy direction for 15 and the anisotropy constant within a factor of two for 10, but another order can reverse its sign."}, "notes": ["The finest k-mesh has 2,560 points, with 98 empty bands and a smearing of 0.1 eV.", "The remaining notes are on the crystal's structure and ground state.", "r²SCAN+U can choose the wrong magnetic order, or give one to a crystal that really has none."], "caution": "The crystal's structure or ground state is in some doubt; see the notes after the results.", "structure": {"cell": {"a": 4.753, "c": 8.381}, "sites": [["Al", "2c", "1/3", "2/3", 0.25], ["Cr", "2b", 0, 0, 0], ["As", "2d", "2/3", "1/3", 0.25], ["O", "12i", 0.0081, 0.3466, 0.6314]], "relaxed_in": "r²SCAN+U (U = 1 eV on Cr)", "starting_structure": "a calculated one from the Alexandria database"}, "values": {"anisotropy_constant_MJ_per_m3": null}, "ground_state": {"method": "r²SCAN+U", "program": "dft", "energy_above_hull_meV_per_atom": 98, "magnetic_order": "ferromagnetic"}, "notes_on_the_results": {"notes": ["None of the figures below is given as a value, since it is an oxide or a halide that comes out as a metal, which is often false and then spoils the anisotropy.", "Spin–orbit coupling is added to the collinear state by second variation. In r²SCAN the spin moments within atomic spheres are Cr 2.06, O −0.08 μB. This calculation leaves out the U, so its moments and gap differ from the ground state's. The net spin moment gives μ₀M = 0.28 T.", "The spins come out lying in the plane at right angles to c. Along c they cost 0.089 meV per magnetic atom more, so K = −0.174 MJ/m³, to within about 0.010 from the k-points and their smearing.", "Orbital moments within atomic spheres, in second variation, with the spins along c and then along [1 −1 0], and positive where parallel to the atom's spin: Cr −0.030 and −0.034 μB.", "The remaining notes are on the crystal's structure and ground state.", "The Cr ions lie on a symmetry axis and, by a rough count from the net moment, may have their d level partly filled, and no run started from a Jahn–Teller distortion that alternates from ion to ion. So r²SCAN+U could have missed a gap that needs such a distortion, or an order of the orbitals or charges.", "The crystal comes out as a metal with its U, which suits insulators: a U favours moments, and an order of charges or orbitals that would open a gap can be missed."]}, "run_times": {"this_property": ["r²SCAN single point with force-theorem magnetic anisotropy, 2 runs (18 atoms, 320 k-points, spin-polarised): 51 s and 94 s (2,560-point k-mesh for the non-self-consistent bands) on 16 vCPUs (AMD EPYC).", "pymatgen, Ewald sums of magnetic dipoles: 1 s on 4 vCPUs (Intel Xeon).", "Together these used 39 vCPU-minutes."]}}